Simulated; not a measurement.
{"formula": "LiLaO2", "space_group": "P2_1/c", "property": "elastic stiffness", "method": {"name": "r²SCAN, from the stresses under strains of about 1% with the atoms relaxed, at 0 K", "program": "dft", "known_error": "In our tests of r²SCAN on semiconductors and insulators without moments, the bulk modulus was typically 6% from the measured one (167 crystals), and the shear modulus 4%, mostly too high (57)."}, "notes": ["The constants are the independent ones, in Voigt's notation, with x along a and y in the plane of a and b.", "The first three moduli are a polycrystal's, as Hill's means of Reuss's and Voigt's bounds, and they give the sound speeds and the Debye temperature. The hydrostatic bulk modulus is a single crystal's, in the limit of zero pressure. The minimum conductivity is Cahill's estimate of what vibrations alone would carry in the same solid fully disordered, at high temperature, and isn't the crystal's.", "An elastically stable crystal can still have unstable vibrations.", "The remaining notes are on the crystal's structure and ground state.", "The gap in r²SCAN is typically 20 to 30% too narrow, by our tests."], "structure": {"cell": {"a": 5.858, "b": 6.205, "c": 5.891, "beta": 101.9}, "sites": [["Li", "4e", 0.167, 0.1431, 0.1948], ["La", "4e", 0.298, 0.5709, 0.1988], ["O", "4e", 0.0748, 0.6293, 0.7979], ["O", "4e", 0.4072, 0.239, 0.9857]], "relaxed_in": "r²SCAN", "starting_structure": "a calculated one from the Materials Project"}, "values": {"bulk_modulus_GPa": 108, "shear_modulus_GPa": 52.6, "young_modulus_GPa": 136, "poisson_ratio": 0.29, "elastically_stable": true, "elastic_constants_GPa": {"C11": 195, "C12": 88.3, "C13": 45.4, "C22": 234, "C23": 81.8, "C33": 148, "C44": 41.0, "C55": 53.0, "C66": 60.6, "C15": 28.0, "C25": -7.7, "C35": -6.6, "C46": 4.1}, "density_g_per_cm3": 5.64, "hydrostatic_bulk_modulus_GPa": 103, "bulk_modulus_bounds_GPa": [103, 112], "shear_modulus_bounds_GPa": [50.1, 55.1], "universal_anisotropy_index": 0.58, "bulk_over_shear_modulus": 2.04, "young_moduli_along_x_y_z_GPa": [142, 163, 118], "linear_compressibilities_along_x_y_z_per_TPa": [3.62, 1.14, 4.95], "longitudinal_sound_speed_km_per_s": 5.61, "transverse_sound_speed_km_per_s": 3.06, "mean_sound_speed_km_per_s": 3.41, "debye_temperature_K": 430, "minimum_lattice_thermal_conductivity_W_per_m_K": 1.2}, "ground_state": {"method": "r²SCAN", "program": "dft", "energy_above_hull_meV_per_atom": 10, "magnetic_order": "none"}, "run_times": {"this_property": ["r²SCAN relaxation in a fixed cell for the elastic constants, 7 runs (16 atoms, 90 k-points): from 19 s to 61 s (both of those: 4 steps) on 4 vCPUs, summing to 4.3 min.", "r²SCAN relaxation in a fixed cell for the elastic constants (16 atoms, 90 k-points, 5 steps): 4 s on one H100 GPU.", "r²SCAN relaxation in a fixed cell for the elastic constants (16 atoms, 90 k-points, 2 steps): 5 s on 16 vCPUs (AMD EPYC).", "Together these used 19 vCPU-minutes and 4 s of an H100."]}}